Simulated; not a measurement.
{"material": "amorphous SiO₂/largely crystalline HfO₂ with an oxide layer of 50% V and 50% Zr", "family": "dipole layers between amorphous silica and largely crystalline hafnia", "design": {"dopant": "V", "codopant": "Zr", "share": 50}, "added_cations_1e14_per_cm2": {"V": 3.63, "Zr": 3.63}, "method": "Learned potentials made this structure. NEP89 quenched the two films, and PET-MAD relaxed them, and then, with every mass set to 25 u, melted the middle of the stack at 5000 K, held it at 3200 K for 4.5 ps, cooled it to 1400 K in 9 ps and then to 100 K, and relaxed it. r²SCAN at 500 eV (PAW, Γ point, dipole correction) then relaxed it for up to 12 steps, towards 0.12 eV/Å. Atoms tagged 0 stayed where the potentials put them, and those tagged 2 moved as one body. The undoped stacks' and crystalline oxides' values were calculated beforehand in the DFT code, with the same PAW files. A threshold shift is the vacuum step of a blank, which is the same stack with a layer of HfO₂, less this stack's.", "check_against_measurements": "This method missed its check: for six elements, differences between mean shifts were 0.32 V off, where 0.25 was allowed and predicting no change gives 0.44. That supports a large change's direction, and not its size. The other quantities are unchecked. No measured shift was compared for V. No measured shift was compared for Zr.", "limits": "There is no silicon channel, gate metal or fixed charge, and the layer was put at the interface by hand. The potentials have no explicit long-range electrostatics. PET-MAD's energies favour large dipoles more than r²SCAN's do, so it probably exaggerates differences between layers. The slab's free faces can set its gap. The melt's height is fixed by an assumed volume for each oxide, which the added thickness mostly repeats.", "note": "This is one small glass. Its step scatters from glass to glass by 0.6 to 1.2 V, depending on the layer, so only the mean of many is a prediction. A state's shares are as the DFT code divides it among the atoms, and another division would give other shares.", "zero_of_the_shifts": "The blank only adds HfO₂ to HfO₂, which should shift nothing, yet its vacuum step lies 0.26 ± 0.05 V from that of the stack with no layer, for an unknown cause. So the zero of these shifts is unsure by about that much, and those from the blank were mostly more negative than the measured ones. This layer's mean shift is negative from the blank and positive from the stack with no layer, so the calculation doesn't show which way it moves a threshold.", "threshold_shift_of_all_cells_V": {"mean": -0.211, "standard_error": 0.069, "cells": 127, "mean_from_the_stack_with_no_layer": 0.052}, "r2SCAN": {"vacuum_step_hafnia_less_silica_eV": -0.662, "slab_gap_eV": 1.268, "highest_filled_state_shares": {"Si": 0.0, "O": 0.95, "Hf": 0.05, "V": 0.0, "Zr": 0.0}, "lowest_empty_state_shares": {"Si": 0.01, "O": 0.28, "Hf": 0.0, "V": 0.69, "Zr": 0.01}, "threshold_shift_V": -1.179, "largest_force_left_eV_per_angstrom": 0.187, "dopants": {"V": {"effective_coordination_number": 4.13, "oxygen_bond_angstrom": 1.735, "share_of_its_oxygens_on_Si": 0.38, "share_of_its_oxygens_on_Hf": 0.31}, "Zr": {"effective_coordination_number": 4.99, "oxygen_bond_angstrom": 2.056, "share_of_its_oxygens_on_Si": 0.16, "share_of_its_oxygens_on_Hf": 0.68}}, "Si_O_Si_bridges": 41, "oxygens_on_one_Si": 14, "O_O_bonds": 0}, "structure_from_the_learned_potentials": {"cell_angstrom": [10.5, 10.5, 30.0], "elements": "Si O O O O Si Si O O O Si O Si O O Si Si O Si Si O O O O O O O Si O O Si O O O O O O O Si O Si Si O O Si O Si O O O O Si O O O O Si O O O Si O O Si O O Si O O Si Si Si O O O O Hf O O Hf Hf O O O O O Hf O O O O O Hf O O O Hf O O O O O O Hf O O Hf Hf Hf O O O O O Hf O O Hf Hf Hf O O Hf O O Hf O O O O Hf Hf O O Hf O Hf O Hf Hf O Hf Hf O O V O O O O O O O V Zr O O O O Zr O V V O Zr O O O O Zr", "tags": "11111010010010001101010101001101001111001001101010010010000111100101101111211121121112111212112221221111212212122111111222222121212211222212222211111111111111111111111111", "positions_angstrom": [[5.751, 7.527, 17.157], [7.435, 8.013, 12.237], [1.572, 8.047, 11.236], [0.696, 9.339, 14.427], [5.453, 1.251, 15.742], [1.683, 9.349, 6.122], [9.54, 6.03, 9.716], [3.358, 4.165, 8.718], [4.925, 0.256, 5.88], [9.247, 6.485, 11.22], [9.61, 0.079, 6.307], [5.833, 0.377, 8.347], [3.845, 2.579, 11.556], [0.012, 7.313, 8.999], [5.95, 8.423, 5.55], [5.747, 9.278, 8.617], [8.798, 2.958, 9.961], [2.556, 3.332, 12.163], [7.364, 8.308, 6.395], [6.531, 3.922, 11.996], [2.105, 6.207, 7.966], [0.487, 4.577, 13.032], [8.967, 1.576, 6.129], [8.838, 3.584, 15.389], [4.511, 8.769, 7.671], [5.739, 8.908, 10.192], [7.072, 8.589, 7.978], [4.584, 9.181, 6.077], [8.624, 0.921, 13.141], [10.216, 9.916, 11.882], [1.116, 0.447, 8.427], [6.873, 5.502, 12.059], [8.209, 4.13, 6.819], [3.106, 8.949, 5.399], [8.77, 6.143, 13.79], [2.652, 6.022, 12.548], [9.628, 1.779, 10.75], [5.032, 3.675, 11.459], [8.014, 2.541, 7.051], [8.266, 6.064, 8.719], [8.088, 6.53, 12.365], [0.682, 6.831, 7.594], [0.907, 7.991, 6.516], [7.793, 10.297, 10.918], [6.694, 9.238, 11.474], [1.533, 2.036, 8.412], [9.045, 0.547, 11.628], [8.243, 2.182, 8.623], [1.552, 5.048, 10.436], [2.145, 10.183, 7.434], [6.48, 2.259, 6.643], [1.198, 9.611, 11.297], [10.131, 0.107, 7.864], [10.202, 5.732, 6.938], [2.351, 7.705, 16.177], [7.892, 6.78, 6.225], [8.597, 5.654, 7.169], [3.987, 2.076, 7.452], [8.492, 9.428, 5.987], [9.672, 4.33, 9.745], [1.765, 4.735, 12.058], [3.555, 6.593, 10.14], [7.543, 3.245, 10.944], [5.31, 1.259, 7.084], [0.48, 10.253, 5.428], [3.539, 1.972, 10.088], [3.064, 2.584, 8.65], [1.299, 10.32, 9.877], [3.934, 8.348, 12.236], [2.675, 5.5, 9.285], [2.972, 7.255, 11.534], [5.162, 4.84, 17.285], [7.101, 2.762, 20.119], [3.9, 3.936, 16.963], [2.0, 9.365, 22.787], [6.51, 3.939, 16.947], [5.349, 6.8, 20.459], [9.096, 5.701, 18.984], [8.998, 9.365, 22.786], [0.372, 9.502, 19.332], [9.05, 7.862, 17.059], [3.75, 9.039, 24.6], [3.84, 8.105, 20.777], [8.468, 8.885, 15.518], [0.2, 0.897, 15.794], [1.995, 1.392, 22.586], [10.069, 4.972, 14.727], [3.654, 5.599, 20.928], [1.614, 5.844, 18.391], [5.499, 4.114, 22.786], [0.059, 0.21, 20.96], [9.0, 4.117, 22.789], [7.424, 4.451, 19.146], [1.911, 5.052, 15.666], [3.748, 1.346, 24.54], [0.248, 6.598, 24.55], [3.75, 10.478, 23.069], [9.613, 0.724, 18.602], [7.249, 6.597, 24.545], [2.0, 4.117, 22.784], [0.243, 8.001, 20.753], [7.011, 7.914, 20.616], [0.502, 5.422, 20.869], [5.542, 1.452, 20.469], [0.252, 3.787, 24.599], [0.275, 2.771, 20.533], [5.499, 7.893, 24.176], [0.248, 10.48, 23.07], [9.578, 1.996, 17.04], [7.248, 3.787, 24.601], [4.998, 7.911, 18.533], [0.248, 9.041, 24.599], [8.997, 1.393, 22.589], [8.118, 1.17, 15.93], [2.059, 6.886, 20.504], [2.028, 0.364, 19.084], [7.37, 0.382, 20.968], [0.244, 4.318, 19.226], [8.984, 1.527, 20.418], [8.998, 7.893, 24.176], [9.0, 6.644, 22.592], [3.75, 6.597, 24.548], [5.498, 2.642, 24.175], [5.496, 1.392, 22.589], [0.248, 1.347, 24.542], [2.215, 1.803, 20.49], [7.247, 9.038, 24.6], [0.288, 9.104, 17.196], [5.497, 6.64, 22.592], [9.062, 8.52, 18.929], [8.999, 2.642, 24.175], [1.998, 7.894, 24.179], [7.261, 7.03, 17.37], [2.056, 8.345, 19.038], [0.249, 5.232, 23.076], [5.5, 9.364, 22.783], [3.75, 5.231, 23.074], [7.25, 1.346, 24.546], [3.737, 9.559, 19.313], [7.25, 5.229, 23.074], [1.998, 6.644, 22.595], [1.999, 2.642, 24.171], [7.25, 10.48, 23.072], [3.749, 3.788, 24.599], [5.001, 6.235, 16.469], [3.997, 10.099, 12.802], [5.768, 9.93, 12.626], [9.029, 3.202, 18.658], [3.664, 9.983, 14.552], [2.42, 1.794, 16.409], [2.031, 3.146, 18.741], [0.421, 3.59, 16.919], [5.516, 5.234, 18.841], [1.572, 6.349, 16.691], [1.651, 9.885, 16.01], [3.955, 2.684, 20.439], [5.268, 0.322, 18.907], [5.776, 8.827, 16.13], [3.574, 10.002, 17.088], [9.426, 10.302, 14.608], [4.255, 1.36, 12.543], [2.241, 3.27, 17.036], [4.779, 10.225, 15.948], [2.34, 10.319, 12.225], [6.967, 2.693, 15.306], [7.257, 5.416, 20.881], [3.722, 0.226, 21.003], [6.61, 3.305, 13.497], [10.312, 6.443, 16.217], [8.802, 7.161, 20.518]]}, "structure_after_r2SCAN": {"cell_angstrom": [10.5, 10.5, 30.0], "elements": "Si O O O O Si Si O O O Si O Si O O Si Si O Si Si O O O O O O O Si O O Si O O O O O O O Si O Si Si O O Si O Si O O O O Si O O O O Si O O O Si O O Si O O Si O O Si Si Si O O O O Hf O O Hf Hf O O O O O Hf O O O O O Hf O O O Hf O O O O O O Hf O O Hf Hf Hf O O O O O Hf O O Hf Hf Hf O O Hf O O Hf O O O O Hf Hf O O Hf O Hf O Hf Hf O Hf Hf O O V O O O O O O O V Zr O O O O Zr O V V O Zr O O O O Zr", "tags": "11111010010010001101010101001101001111001001101010010010000111100101101111211121121112111212112221221111212212122111111222222121212211222212222211111111111111111111111111", "positions_angstrom": [[6.072, 7.75, 17.08], [7.516, 8.074, 12.174], [1.636, 8.045, 11.232], [0.89, 9.651, 14.379], [5.779, 1.316, 15.489], [1.683, 9.349, 6.122], [9.553, 6.024, 9.704], [3.358, 4.165, 8.718], [4.925, 0.256, 5.88], [9.3, 6.471, 11.208], [9.61, 0.079, 6.307], [5.833, 0.377, 8.347], [3.923, 2.629, 11.525], [0.012, 7.313, 8.999], [5.95, 8.423, 5.55], [5.747, 9.278, 8.617], [8.841, 2.963, 9.948], [2.643, 3.372, 12.165], [7.364, 8.308, 6.395], [6.608, 3.988, 11.994], [2.105, 6.207, 7.966], [0.589, 4.686, 13.028], [8.967, 1.576, 6.129], [8.926, 3.891, 15.394], [4.511, 8.769, 7.671], [5.779, 8.955, 10.194], [7.072, 8.589, 7.978], [4.584, 9.181, 6.077], [8.783, 0.981, 13.141], [10.268, 9.898, 11.807], [1.116, 0.447, 8.427], [6.929, 5.57, 12.037], [8.209, 4.13, 6.819], [3.106, 8.949, 5.399], [8.844, 6.3, 13.774], [2.782, 6.045, 12.526], [9.699, 1.797, 10.718], [5.112, 3.719, 11.437], [8.014, 2.541, 7.051], [8.266, 6.064, 8.719], [8.147, 6.594, 12.351], [0.682, 6.831, 7.594], [0.907, 7.991, 6.516], [7.847, 10.38, 10.912], [6.772, 9.295, 11.447], [1.533, 2.036, 8.412], [9.136, 0.568, 11.625], [8.243, 2.182, 8.623], [1.579, 5.069, 10.449], [2.145, 10.183, 7.434], [6.48, 2.259, 6.643], [1.255, 9.607, 11.274], [10.131, 0.107, 7.864], [10.202, 5.732, 6.938], [2.745, 8.094, 16.034], [7.892, 6.78, 6.225], [8.597, 5.654, 7.169], [3.987, 2.076, 7.452], [8.492, 9.428, 5.987], [9.717, 4.33, 9.688], [1.86, 4.779, 12.058], [3.592, 6.597, 10.099], [7.625, 3.29, 10.96], [5.31, 1.259, 7.084], [0.48, 10.253, 5.428], [3.572, 1.996, 10.079], [3.064, 2.584, 8.65], [1.364, 10.296, 9.845], [4.013, 8.381, 12.186], [2.675, 5.5, 9.285], [3.053, 7.277, 11.5], [5.406, 5.096, 17.335], [7.545, 3.309, 19.839], [4.23, 4.064, 17.079], [2.377, 9.941, 22.668], [6.774, 4.248, 16.948], [5.728, 7.307, 20.351], [9.557, 6.379, 18.802], [9.375, 9.941, 22.666], [0.724, 10.019, 19.197], [9.444, 8.056, 17.149], [4.127, 9.615, 24.48], [4.248, 8.647, 20.672], [8.76, 9.045, 15.611], [0.467, 1.15, 15.824], [2.372, 1.968, 22.466], [10.223, 5.192, 14.71], [4.019, 6.15, 20.819], [2.01, 6.311, 18.326], [5.876, 4.689, 22.666], [0.484, 0.781, 20.826], [9.377, 4.693, 22.669], [7.843, 5.049, 18.902], [2.633, 5.43, 15.747], [4.125, 1.922, 24.42], [0.625, 7.174, 24.431], [4.127, 11.054, 22.95], [9.964, 1.292, 18.518], [7.626, 7.173, 24.426], [2.377, 4.693, 22.664], [0.607, 8.571, 20.629], [7.358, 8.478, 20.563], [0.848, 6.009, 20.799], [5.885, 2.053, 20.306], [0.628, 4.363, 24.479], [0.603, 3.355, 20.449], [5.876, 8.468, 24.056], [0.625, 11.056, 22.95], [9.924, 2.483, 16.868], [7.624, 4.363, 24.481], [5.393, 8.33, 18.426], [0.625, 9.616, 24.479], [9.374, 1.969, 22.469], [8.406, 1.494, 15.957], [2.448, 7.457, 20.406], [2.407, 0.837, 18.906], [7.717, 0.978, 20.852], [0.633, 4.915, 19.184], [9.337, 2.06, 20.323], [9.375, 8.469, 24.057], [9.377, 7.22, 22.472], [4.127, 7.173, 24.428], [5.875, 3.217, 24.056], [5.873, 1.968, 22.47], [0.625, 1.923, 24.422], [2.506, 2.279, 20.316], [7.624, 9.614, 24.48], [0.643, 9.333, 17.132], [5.874, 7.216, 22.472], [9.347, 9.07, 18.835], [9.376, 3.218, 24.055], [2.375, 8.47, 24.06], [7.571, 7.196, 17.357], [2.451, 8.863, 18.939], [0.626, 5.808, 22.957], [5.877, 9.939, 22.664], [4.127, 5.806, 22.955], [7.626, 1.922, 24.427], [4.144, 10.076, 19.201], [7.626, 5.805, 22.954], [2.374, 7.22, 22.475], [2.376, 3.218, 24.052], [7.627, 11.056, 22.953], [4.126, 4.364, 24.48], [5.234, 6.472, 16.482], [4.076, 10.14, 12.715], [5.85, 9.965, 12.61], [9.518, 3.924, 18.31], [3.793, 10.093, 14.457], [2.804, 2.091, 16.058], [1.966, 3.442, 18.324], [0.819, 3.866, 16.046], [5.83, 5.599, 18.833], [2.02, 6.728, 16.588], [1.937, 10.206, 15.896], [4.203, 3.209, 20.127], [5.652, 0.859, 18.8], [6.054, 8.945, 15.93], [3.977, 10.342, 16.97], [9.599, 10.538, 14.731], [4.345, 1.388, 12.469], [2.532, 3.571, 16.677], [5.054, 10.336, 15.722], [2.412, 10.343, 12.164], [7.128, 2.934, 15.346], [7.708, 5.967, 20.688], [4.085, 0.792, 20.868], [6.711, 3.411, 13.505], [10.742, 6.681, 16.087], [9.144, 7.744, 20.444]]}, "run_times": ["melt and quench of 2 cells with the learned potential PET-MAD, 64 runs (170 atoms): 2,926 to 6,431 s each on 4 vCPUs (AMD EPYC, Intel Xeon).", "r²SCAN relaxation, 128 runs (170 atoms): 110 to 1,240 s each on 16 vCPUs (AMD EPYC, Intel Xeon).", "HSE06 single point, 3 runs (170 atoms): 637 to 2,384 s each on 16 vCPUs (AMD EPYC, Intel Xeon)."]}